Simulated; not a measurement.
{"formula": "Y8FeGa2", "space_group": "C2/m", "property": "plasma frequency and Fermi velocity", "method": {"name": "r²SCAN", "program": "The DFT code and BoltzTraP2 26.3.1", "known_error": "In our tests on 28 metals, its plasma frequencies missed the measured ones by 13% in the median and were mostly too high, most of all in the magnets Fe and FeSn, at 1.7 and 2.6 times the measured."}, "notes": ["BoltzTraP2 interpolated the bands from 566 irreducible k-points. The sums over the Fermi surface are at 300 K, without spin–orbit coupling. The plasma frequency is Drude's, unscreened. All electrons are taken to have one mean free path λ, which isn't calculated. Correlations that make electrons heavier are left out.", "These are the figures of the magnetic order that is given, and can change much with that order.", "The remaining notes are on the crystal's structure and ground state.", "r²SCAN puts the magnetic metals Cr, Fe and Co too low in energy beside many of their compounds, so one that has been made can seem unstable, most of all where that element is among its competing phases.", "r²SCAN can give a metal moments that are too large, or that the real one lacks, and can choose the wrong order."], "caution": "The crystal's structure or ground state is in some doubt; see the notes after the results.", "structure": {"cell": {"a": 18.397, "b": 5.023, "c": 6.667, "beta": 105.08}, "sites": [["Y", "4i", 0.0904, 0, 0.4598], ["Y", "4i", 0.1584, 0, 0.9772], ["Y", "4i", 0.2962, 0, 0.6794], ["Y", "4i", 0.4767, 0, 0.2137], ["Fe", "2a", 0, 0, 0], ["Ga", "4i", 0.3159, 0, 0.2553]], "relaxed_in": "r²SCAN", "starting_structure": "a calculated one from the Alexandria database"}, "values": {"plasma_frequency_eV": 1.92, "rms_fermi_velocity_1e5_m_per_s": 2.16, "resistivity_times_mean_free_path_1e-16_ohm_m2": 30.9, "lowest_plasma_frequency_eV": 1.67, "highest_plasma_frequency_eV": 2.12, "resistivity_times_mean_free_path_along_best_axis_1e-16_ohm_m2": 25.7, "resistivity_times_mean_free_path_along_worst_axis_1e-16_ohm_m2": 38.2, "spin_polarisation_of_current_percent": 6}, "ground_state": {"method": "r²SCAN", "program": "dft", "energy_above_hull_meV_per_atom": 112, "magnetic_order": "ferromagnetic", "kind_of_order_is_decided_in_this_method": false}, "notes_on_the_results": {"notes": ["The plasma frequency is 2.12 eV at 3° from c, 1.94 at 3° from the normal to the bc plane and 1.67 along b, with a root mean square of 1.92.", "The resistivity times λ is 25.7 × 10⁻¹⁶ Ω m² at 5° from c, 31.1 at 5° from the normal to the bc plane and 38.2 along b, with a harmonic mean of 30.9.", "The mean plasma frequency is 1.40 eV for the majority spin and 1.32 eV for the minority spin, which add in squares. In these sums the two spins have 0.37 and 0.45 states per eV and atom, with root-mean-square velocities of 2.34 and 2.00 × 10⁵ m/s. With one relaxation time, the current's spin polarisation is 6%, in favour of the majority spin.", "The remaining notes are on the crystal's structure and ground state.", "The magnetic order is undecided, since the lowest states are too close to rank with confidence."]}, "run_times": {"this_property": ["r²SCAN single point with band energies, 5 runs (11 atoms, 320 k-points, spin-polarised): from 50 s (bands at 80 k-points) to 2.0 min (bands at 320 k-points) on 16 vCPUs (AMD EPYC), summing to 6.7 min.", "BoltzTraP2, band interpolation and Boltzmann transport, 3 runs (11 atoms): from 3 s (13 bands, 80 irreducible k-points) to 5 s (14 bands, 566 irreducible k-points) on 4 vCPUs (AMD EPYC), summing to 11 s.", "Together these used 1.8 vCPU-hours."]}}